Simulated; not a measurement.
{"formula": "Ru4Rh3Pt2", "space_group": "C2/m", "property": "plasma frequency and Fermi velocity", "method": {"name": "r²SCAN", "program": "The DFT code and BoltzTraP2 26.3.1", "known_error": "In our tests on 28 metals, its plasma frequencies missed the measured ones by 13% in the median and were mostly too high, most of all in the magnets Fe and FeSn, at 1.7 and 2.6 times the measured."}, "notes": ["BoltzTraP2 interpolated the bands from 10432 irreducible k-points. The sums over the Fermi surface are at 300 K, without spin–orbit coupling. The plasma frequency is Drude's, unscreened. All electrons are taken to have one mean free path λ, which isn't calculated. Correlations that make electrons heavier are left out."], "caution": "Some of these results are doubtful; see the notes after them.", "values": {"plasma_frequency_eV": 5.9, "rms_fermi_velocity_1e5_m_per_s": 4.49, "resistivity_times_mean_free_path_1e-16_ohm_m2": 6.93, "lowest_plasma_frequency_eV": 5.82, "highest_plasma_frequency_eV": 6.0, "resistivity_times_mean_free_path_along_best_axis_1e-16_ohm_m2": 6.8, "resistivity_times_mean_free_path_along_worst_axis_1e-16_ohm_m2": 7.0}, "structure": {"cell": {"a": 11.497, "b": 3.808, "c": 6.049, "beta": 108.55}, "sites": [["Ru", "4i", 0.1092, 0, 0.6746], ["Ru", "4i", 0.3311, 0, 0.0039], ["Rh", "2a", 0, 0, 0], ["Rh", "4i", 0.4502, 0, 0.6718], ["Pt", "4i", 0.2229, 0, 0.3305]], "relaxed_in": "r²SCAN", "starting_structure": "a calculated one from the Alexandria database"}, "ground_state": {"method": "r²SCAN", "program": "dft", "energy_above_hull_meV_per_atom": 33, "magnetic_order": "none"}, "notes_on_the_results": {"notes": ["The plasma frequency is 6.00 eV at 4° from c, 5.89 at 4° from the normal to the bc plane and 5.82 along b, with a root mean square of 5.90. On their own k-mesh, these sums have 0.92 states per eV and atom at the Fermi level.", "The resistivity times λ is 6.80 × 10⁻¹⁶ Ω m² at 11° from [10−1] and 7.00 across that direction, with a harmonic mean of 6.93.", "These figures aren't quite converged: between the two densest k-meshes that were used, the lowest, the middle and the highest plasma frequency differ by 0.17, 0.17 and 0.21 eV, and their root mean square by 3%."]}, "run_times": {"this_property": ["r²SCAN single point with band energies, 21 runs (9 atoms, 360 k-points): from 13 s (bands at 180 k-points) to 24 s (bands at 1,043 k-points) on 16 vCPUs (AMD EPYC), summing to 6.6 min.", "BoltzTraP2, band interpolation and Boltzmann transport, 3 runs (9 atoms, 10 bands): from 4 s (180 irreducible k-points) to 11 s (1,241 irreducible k-points) on 4 vCPUs (AMD EPYC), summing to 21 s.", "BoltzTraP2, band interpolation and Boltzmann transport, 2 runs (9 atoms, 10 bands): 37 s (3,350 irreducible k-points) and 5.0 min (10,432 irreducible k-points) on 32 vCPUs (AMD EPYC).", "Together these used 4.8 vCPU-hours."]}}